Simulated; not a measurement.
{"formula": "TlSr2YCu2O7", "space_group": "P4/mmm", "property": "magnetic ground state among collinear orders", "method": {"name": "r²SCAN+U (U = 3 eV on Cu)", "program": "dft", "known_error": "It can choose the wrong order, or give one to a crystal that really has none, and on three antiferromagnets of divalent Cu in our tests, r²SCAN with a U made the strongest coupling 1.3 to 1.9 times the measured one. Its competing phases and elements may have used one too. Put on one zero, their energies agreed within 0.13 meV per atom in nine of ten, but about one magnetic run in fifty ended in another state."}, "notes": ["The moments are spins alone, and a site's is that within a sphere whose radius is about 0.4 of its atom's shortest bond.", "The values with spin–orbit coupling rest on a further run, with no atom moved and the spins started along c. All the others leave it out.", "In our tests on ten oxides and oxychlorides of divalent Cu, the gap in r²SCAN with a U missed measured ones by 0.4 eV on average, and was from 1.0 too narrow to 0.4 too wide.", "Where Cu is beyond divalent, the gap and the moments can be false: r²SCAN with a U gave both to LaCuO₃, whose films are paramagnetic metals (Wang et al., arXiv:2504.07369, 2025)."], "caution": "Some of these results are doubtful; see the notes after them.", "values": {"magnetic_order": "antiferromagnetic", "kind_of_order_is_decided_in_this_method": true, "net_moment_μB_per_formula_unit": 0.0, "site_moments_μB": {"Cu": [0.59, -0.59]}, "with_spin_orbit": {"sizes_of_spin_moments_μB": {"Cu": 0.59}}, "without_it_on_the_same_k_points": {"sizes_of_spin_moments_μB": {"Cu": 0.59}}, "list_of_orders": [{"order": "the ground state's order (spins opposed in all of the Cu–Cu pairs at 3.31 Å, all at 3.80 Å and all at 8.70 Å)", "energy_meV_per_magnetic_atom": -176}, {"order": "spins opposed in all of the Cu–Cu pairs at 3.31 Å, all at 3.80 Å and none at 8.70 Å", "energy_meV_per_magnetic_atom": -176}, {"order": "spins opposed in none of the Cu–Cu pairs at 3.31 Å, all at 3.80 Å and all at 8.70 Å", "energy_meV_per_magnetic_atom": -171}, {"order": "spins opposed in none of the Cu–Cu pairs at 3.31 Å, all at 3.80 Å and none at 8.70 Å", "energy_meV_per_magnetic_atom": -170}, {"order": "parallel spins (0.4 μB on Cu)", "energy_meV_per_magnetic_atom": 0}]}, "structure": {"cell": {"a": 3.798, "c": 11.995}, "sites": [["Tl", "1a", 0, 0, 0], ["Sr", "2h", 0.5, 0.5, 0.2079], ["Y", "1d", 0.5, 0.5, 0.5], ["Cu", "2g", 0, 0, 0.3628], ["O", "1c", 0.5, 0.5, 0], ["O", "2g", 0, 0, 0.1725], ["O", "4i", 0, 0.5, 0.3796]], "relaxed_in": "r²SCAN+U (U = 3 eV on Cu)", "starting_structure": "a calculated one from the Materials Project"}, "ground_state": {"method": "r²SCAN+U", "program": "dft", "energy_above_hull_meV_per_atom": 0}, "notes_on_the_results": {"notes": ["By their coarse meshes of k-points, the list's energies can be several meV off.", "Spins are opposed in all of the Cu–Cu pairs at 3.29 Å and in all at 3.80 Å. The spins form (112) layers 1.1 to 1.3 Å apart, two up and two down. The pairs that O bridges at over 140° are Cu–O–Cu at 3.80 Å (168°), all opposed.", "This is the lowest state found from 13 collinear starts. The list's distances and energies, per Cu, are from rougher runs with fewer k-points, on the structure relaxed from parallel spins. With the two compared states relaxed and with the full k-points, this state lies 177 meV per Cu below parallel spins. The list leaves out further states, from −84 up. In the list, the state at 0 is a metal.", "The electrons with a U may settle in several states, and this is the lowest that a search found in this cell."]}}